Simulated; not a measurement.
{"formula": "Cs3Ag2MnCl8", "space_group": "P-3m1", "property": "electric field gradients and quadrupole couplings", "method": {"name": "r²SCAN+U+rVV10 (U = 1.7 eV on Mn)", "program": "dft", "known_error": "In our tests on 74 crystals, none a known magnet or with a U, 83 quadrupole couplings lay typically 10% from the measured ones, but small ones can be far off, and in four salts with nearly degenerate d orbitals Fe's Mössbauer splittings were mostly 1.6 to 3 times too large."}, "notes": ["The gradients are for atoms at rest. Vzz is the tensor's principal value of largest size. A coupling is the size of eQVzz/h, for the isotope's tabulated quadrupole moment Q (Stone, IAEA, INDC(NDS)-0833, 2021). A site's number counts its element's sites in the structure's order.", "The gradients are those of the magnetic state, whose order, uneven filling of the orbitals or slight distortion can give a site a gradient or an asymmetry that the structure's symmetry forbids. Where it makes a site's atoms differ, the largest is given. An NQR line leaves out the hyperfine field of that order, which would split it.", "The remaining notes are on the crystal's structure and ground state.", "r²SCAN+U+rVV10 can choose the wrong magnetic order, or give one to a crystal that really has none."], "caution": "Some of these results are doubtful; see the notes after them.", "values": {"sites": {"Cs1": {"Vzz_1e21_V_per_m2": -0.72, "asymmetry": 0.0, "isotope": "133Cs", "quadrupole_coupling_size_MHz": 0.06, "highest_NQR_line_MHz": 0.013}, "Cs2": {"Vzz_1e21_V_per_m2": -2.54, "asymmetry": 0.0, "isotope": "133Cs", "quadrupole_coupling_size_MHz": 0.211, "highest_NQR_line_MHz": 0.045}, "Ag": {"Vzz_1e21_V_per_m2": -11.2, "asymmetry": 0.0}, "Mn": {"Vzz_1e21_V_per_m2": -0.61, "asymmetry": 0.0, "isotope": "55Mn", "quadrupole_coupling_size_MHz": 4.89, "highest_NQR_line_MHz": 1.47}, "Cl1": {"Vzz_1e21_V_per_m2": 8.65, "asymmetry": 0.0, "Vzz_axis": "along c (towards a neighbouring Ag)", "isotope": "35Cl", "quadrupole_coupling_size_MHz": 17.1, "highest_NQR_line_MHz": 8.54}, "Cl2": {"Vzz_1e21_V_per_m2": 15.3, "asymmetry": 0.01, "Vzz_axis": "along its bonds to Ag and Mn", "isotope": "35Cl", "quadrupole_coupling_size_MHz": 30.1, "highest_NQR_line_MHz": 15.1}}}, "structure": {"cell": {"a": 7.089, "c": 9.803}, "sites": [["Cs", "1a", 0, 0, 0], ["Cs", "2d", "1/3", "2/3", 0.3708], ["Ag", "2d", "1/3", "2/3", 0.7977], ["Mn", "1b", 0, 0, 0.5], ["Cl", "2d", "1/3", "2/3", 0.0404], ["Cl", "6i", 0.1588, 0.8412, 0.6519]], "relaxed_in": "r²SCAN+U+rVV10 (U = 1.7 eV on Mn)", "starting_structure": "a calculated one from the Alexandria database"}, "ground_state": {"method": "r²SCAN+U+rVV10", "program": "dft", "energy_above_hull_meV_per_atom": 85, "magnetic_order": "ferromagnetic", "kind_of_order_is_decided_in_this_method": false}, "notes_on_the_results": {"notes": ["By Löwdin's projections, Cl1's p orbital along the axis of Vzz holds 1.76 electrons, and the two across it 1.90 each on average; Cl2's p orbital along the axis of Vzz holds 1.72 electrons, and the two across it 1.89 each on average. These counts move charge from anions to cations, so they compare only between sites with like neighbours, and to about 0.03 electron. In our tests an imbalance of under 0.2 electron followed the gradient poorly.", "At Cs1, Cs2, Ag and Mn, a coarser mesh of k-points may change the gradient by up to a quarter, or by 0.04 × 10²¹ V/m² where it is small.", "The remaining notes are on the crystal's structure and ground state.", "The magnetic order is undecided, since the lowest states are too close to rank with confidence.", "The Mn ions lie on a symmetry axis and, by a rough count from the net moment, may have their d level partly filled. Uniform strains that split it led to no clearly lower state, but no run started from a Jahn–Teller distortion that alternates from ion to ion. So r²SCAN+U+rVV10 could have missed a gap that needs such a distortion, or an order of the orbitals or charges.", "The electrons with a U may settle in several states, and this is the lowest that a search found in this cell.", "The ground state's Fermi level lies about 0.2 eV below a gap of about 3.3 eV, with 1 hole between them for every 14 atoms.", "The crystal comes out as a metal with its U, which suits insulators: a U favours moments, and an order of charges or orbitals that would open a gap can be missed."]}, "run_times": {"this_property": ["r²SCAN+U+rVV10 single point with electric field gradients, 2 runs (14 atoms, spin-polarised): 27 s (240 k-points) and 70 s (486 k-points) on 16 vCPUs.", "r²SCAN+U+rVV10 single point (14 atoms, 288 k-points, spin-polarised): 44 s on 16 vCPUs (AMD EPYC).", "Together these used 38 vCPU-minutes."]}}